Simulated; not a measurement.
{"formula": "Rb3AuTe2", "space_group": "R-3c", "property": "band gap", "method": {"name": "HSE06, without phonons or spin–orbit coupling, but for the values that name the coupling", "program": "dft", "known_error": "In our tests on 150 semiconductors to which it gave 1 to 4 eV, HSE06 missed the measured gap by 0.3 eV on average, and was up to about 1 eV too narrow in ionic ones."}, "notes": ["The change that spin–orbit coupling makes to the gap is from HSE06 made self-consistent with it.", "In our tests on 16 gaps under 4 eV, HSE06 with the coupling was 0.2 eV narrower than measured on average, and it can be 1 eV narrower in an ionic crystal.", "Coordinates of k are in the reciprocal axes of the conventional cell."], "values": {"band_gap_eV": 2.9, "gap_type": "indirect, but nearly direct", "valence_top_at": "zone-boundary point k = (0, 0.5, 1)", "conduction_bottom_at": "Γ", "least_direct_gap_eV": 2.93, "least_direct_gap_at": "Γ", "band_gap_with_spin_orbit_eV": 2.67, "least_direct_gap_with_spin_orbit_eV": 2.69}, "structure": {"cell": {"a": 9.839, "c": 19.307}, "sites": [["Rb", "18e", 0.2979, 0, 0.25], ["Au", "6b", 0, 0, 0], ["Te", "12c", 0, 0, 0.1346]], "relaxed_in": "r²SCAN+rVV10", "starting_structure": "a calculated one from the Alexandria database"}, "ground_state": {"method": "r²SCAN+rVV10", "program": "dft", "energy_above_hull_meV_per_atom": 0, "band_gap_eV": 2.4, "band_gap_with_spin_orbit_eV": 2.18, "magnetic_order": "none"}, "run_times": {"this_property": ["HSE06 single point with band energies, 2 runs (12 atoms): 31 s (9 k-points, bands at 2 k-points) and 57 s (3×3×3 k-mesh, bands at 4 k-points) on 16 vCPUs (Intel Xeon).", "HSE06+SOC single point with band energies (12 atoms, 9 k-points, bands at 2 k-points): 93 s on 32 vCPUs (Intel Xeon).", "Together these used 73 vCPU-minutes."]}}